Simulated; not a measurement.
{"formula": "GaN", "space_group": "F-43m", "property": "surface energy and band edges", "of": {"face": "(2 1 1)", "terminations": ["half a plane of GaN, with GaN at 0.92 Å beneath it as cut", "half a plane of GaN, with GaN at 0.92 Å beneath it as cut"]}, "method": {"name": "r²SCAN on a slab", "program": "dft"}, "notes": ["The cut leaves half of one plane on each side, and a face that ends in a whole plane can have very different values.", "The cut breaks 16.1 Ga–N (1.95 Å) bonds per nm², for the two new faces together.", "The slab's two sides end in the same planes, but their atoms may lie differently, so its energy and stress are their means, and any pair of numbers has one for each.", "The slab is bare and stoichiometric. A learned potential (PET-OMat) chose its cut.", "The remaining notes are on the crystal's structure and ground state.", "The gap in r²SCAN is typically 20 to 30% too narrow, by our tests."], "caution": "Some of these results are doubtful; see the notes after them.", "values": {"mean_surface_energy_J_per_m2": null, "ionisation_energy_eV": null, "electron_affinity_eV": null}, "structure": {"cell": {"a": 4.498}, "sites": [["Ga", "4a", 0, 0, 0], ["N", "4c", 0.25, 0.25, 0.25]], "relaxed_in": "r²SCAN", "starting_structure": "a calculated one from the Open Quantum Materials Database", "slab": {"atoms": 84, "thickness_A": 19.3, "surface_cell": {"a": 6.36, "b": 8.41, "gamma": 67.8}}}, "ground_state": {"method": "r²SCAN", "program": "dft", "energy_above_hull_meV_per_atom": 7, "magnetic_order": "none"}, "notes_on_the_results": {"notes": ["As cut, the slab has an electric field inside, from a polar cut or from charge that passes between its sides, and it wasn't relaxed. Another termination of this face needn't have one. Such a field tilts a slab's levels, and makes its energy depend on its thickness. So its figures are unreliable, and none is given as a value.", "The remaining notes are on the crystal's structure and ground state.", "The crystal lies 7 meV per atom above another structure of this formula, one from the Materials Project in space group P6_3mc."], "on_the_method": {"known_error": "None applies, since it gives no value."}}, "run_times": {"this_property": ["The learned potential PET-OMat, first guess at the structure, which DFT may not use (2 atoms): 5 s on 4 vCPUs (AMD EPYC).", "The learned potential PET-OMat, screening and relaxations of candidate slabs, 5 runs (at most 128 atoms): from 23 s to 88 s (both of those: 1 face) on 16 vCPUs, summing to 4.5 min.", "r²SCAN relaxation in a fixed cell, 2 runs (24 k-points, cell with vacuum, 4 steps): 28 s (20 atoms) and 68 s (28 atoms) on 16 vCPUs (Intel Xeon).", "r²SCAN single point, 12 runs: from 4 s (2 atoms, 504 k-points) to 75 s (16 atoms, 289 k-points, cell with vacuum) on 4 vCPUs, summing to 4.4 min.", "r²SCAN single point, 12 runs: from 14 s (4 atoms, 4,320 k-points) to 8.7 min (84 atoms, 63 k-points, cell with vacuum) on 16 vCPUs, summing to 25 min.", "r²SCAN single point with band energies (28 atoms, 35 k-points, bands at 44 k-points, cell with vacuum): 38 s on 16 vCPUs (AMD EPYC).", "r²SCAN single point with band energies (2 atoms, 7×7×7 k-mesh, bands at 1 k-point): 2 s on 4 vCPUs (AMD EPYC).", "HSE06 single point, 2 runs: 2 s (2 atoms, 7×7×7 k-mesh) and 61 s (20 atoms, 12 k-points, cell with vacuum) on 16 vCPUs (AMD EPYC).", "Together these used 9.0 vCPU-hours.", "These runs were for 6 cuts of its faces together."]}}